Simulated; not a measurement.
{"formula": "Ca2Pt7AlP3", "space_group": "I-4m2", "property": "optical response and colour of a metal", "method": {"name": "r²SCAN", "program": "dft", "known_error": "In our tests on 21 metals, its reflectance near 633 nm missed the measured one by 4 percentage points in the median, but by 19 to 28 in copper, TiN and AuAl₂, and in an earlier test by 38 in VN."}, "notes": ["The spectrum is that of independent particles, without local fields or spin–orbit coupling. The free electrons' damping isn't calculated, but taken as 0.1 eV. The transitions between bands are smeared by 0.1 eV, and their lifetimes, which would smooth peaks and dips, are left out.", "A reflectance is a flat surface's at normal incidence, and the colour is that of its mirror reflection in daylight. They and ε are means over polarisations. The film is free-standing and has that mean ε, and the sunlight is AM1.5G. The sphere is far smaller than the wavelength, and a value for a range is a mean over photon energy.", "The lowest plasmon is taken as the first energy at which ε₁ rises through zero with an ε₂ under 2, or under 5 if that zero is sharp. The strongest peak of energy loss can lie far higher. Over 8 eV ε₁ often grazes zero, so the plasmon can be many eV wide, and another zero could have counted. Its energy hasn't been tested against measurement."], "values": {"unscreened_plasma_energy_of_free_electrons_eV": 2.47, "least_unscreened_plasma_energy_over_polarisations_eV": 0.99, "polarisation_of_plasmon_and_onset": "across c", "lowest_plasmon_eV": 16.03, "interband_onset_eV": null, "reflectance_percent": {"450 nm": 49, "550 nm": 52, "633 nm": 56, "650 nm": 56}, "permittivity_at_633_nm": {"ε1": 0.13, "ε2": 22}, "interband_ε2": {"0.5 eV": 34, "0.75 eV": 26, "1 eV": 35, "1.25 eV": 34, "1.5 eV": 34, "2 eV": 22, "3 eV": 11, "5 eV": 7.3}, "colour_CIELAB": {"L*": 78, "a*": 1, "b*": 3, "C*": 4}, "sunlight_absorbed_by_an_opaque_piece_percent": 44, "daylight_through_a_10_nm_film_percent": 24, "width_of_hyperbolic_range_eV": 0.0, "absorption_of_a_small_sphere_in_water_um2_per_um3": {"400 to 700 nm": 17, "700 to 1350 nm": 4.0}, "mean_interband_ε2_from_800_to_2500_nm": 32}, "structure": {"cell": {"a": 4.008, "c": 26.998}, "sites": [["Ca", "4e", 0, 0, 0.3339], ["Pt", "2a", 0, 0, 0], ["Pt", "4e", 0, 0, 0.2064], ["Pt", "4f", 0, 0.5, 0.0711], ["Pt", "4f", 0, 0.5, 0.5731], ["Al", "2b", 0, 0, 0.5], ["P", "2c", 0, 0.5, 0.25], ["P", "4e", 0, 0, 0.1219]], "relaxed_in": "r²SCAN", "starting_structure": "a calculated one from the Materials Project"}, "ground_state": {"method": "r²SCAN", "program": "dft", "energy_above_hull_meV_per_atom": 0, "magnetic_order": "none"}, "notes_on_the_results": {"notes": ["The free electrons' plasma energy is 2.47 eV (2.9 across c and 1.0 along c). The plasmon is given for light polarised across c, where the crystal conducts best. That polarisation's ε₁ first rises through zero at 0.53 eV, but with an ε₂ of 41 that is too damped to count as a plasmon. The lowest zero that is sharp, or has little loss, is the plasmon at 16.03 eV.", "Up to 8 eV, the mean ε₂ of the transitions between bands has a local peak of 36 at 1.1 eV. For light polarised across c, the ε₂ of the transitions between bands is already over 1 at 0.3 eV, the lowest energy that is looked at, so no onset is given. A clear window, in which it stays under 1 just above the plasmon, is looked for only where the plasmon lies under 5 eV.", "At 633 nm, by axis, ε is −1.8 + 20i across c and 4.0 + 26i along c.", "The absorption of a small sphere of it in water has no strong, clear peak between 0.5 and 5 eV, but rises to 51 μm² per μm³ by 5 eV. The sphere's plasmon needs ε₁ near −3.5 and a small ε₂.", "From 4.12 eV to 4.61 eV, ε₁ is negative for one polarisation and positive for another, and that is the widest of several such stretches. But to count as hyperbolic it has to be larger in size than ε₂ in both, and no such range is 0.05 eV wide. Within that stretch it comes nearest at 4.44 eV, where ε is 1.7 + 7.4i across c and −0.73 + 7.7i along c."]}, "run_times": {"this_property": ["r²SCAN single point with independent-particle optics (13 atoms, 288 k-points, 195 bands, k·p interpolation between the k-points): 3.0 min on 4 vCPUs (AMD EPYC)."]}}